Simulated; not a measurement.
{"formula": "CaPtSb", "space_group": "Pnma", "property": "phonon spectrum", "method": {"name": "harmonic phonons by finite displacements in r²SCAN", "program": "The DFT code for the forces and phonopy 4.13 for the interpolation, with our own scripts for the force constants and sums", "known_error": "In our tests on crystals that r²SCAN makes metals without moments, the entropy at 298 K was typically 2% from the measured one and at worst 13% too low (13 crystals), the highest optical frequency at Γ, without any longitudinal shift, typically 4% and at worst 14% (14), and the zone's boundary wasn't tested."}, "notes": ["The force constants are from frozen waves at 9 distinct wavevectors, on a superlattice that is at least 17 Å across.", "The electrons are smeared by 0.15 eV, which weakens any anomaly that comes from the Fermi surface.", "The sums over the modes are given whether or not the crystal survives to each temperature, and leave out anharmonicity, thermal expansion and the electrons' part.", "The k-points can move a metal's low modes far: in our tests a denser mesh raised one by half in one metal, and made a large imaginary one real in another.", "An instability that the Fermi surface causes between the calculated wavevectors could be missed, as could a weak one to a uniform strain.", "The Debye temperature is that of a Debye spectrum with the same mean frequency, and can lie far from the usual one, which rests on the sound waves.", "The dispersion's lines are in the reciprocal axes of the conventional cell, and run from Γ up to the wave that doubles the primitive cell. A point with * is interpolated, which is least sure for the lowest branches, and can make a real mode imaginary.", "Wavevectors q are in the reciprocal axes of the conventional cell.", "The values leave out spin–orbit coupling."], "caution": "The crystal's structure or ground state is in some doubt; see the notes after the results.", "values": {"has_imaginary_modes": false, "highest_frequency_cm-1": 224, "optical_frequencies_at_gamma_cm-1": [59, 63, 64, 65, 67, 74, 77, 83, 94, 97, 98, 106, 129, 132, 136, 136, 141, 145, 149, 156, 158, 160, 160, 174, 183, 184, 185, 193, 194, 198, 208, 210, 214], "frequencies_at_zone_boundary_cm-1": {"q = (1/2, 0, 0)": [39, 39, 44, 44, 60, 60, 66, 66, 70, 70, 89, 89, 101, 101, 113, 113, 136, 136, 143, 143, 145, 145, 145, 145, 172, 172, 184, 184, 186, 186, 198, 198, 199, 199, 200, 200], "q = (0, 0, 1/2)": [42, 42, 43, 43, 66, 66, 73, 73, 75, 75, 84, 84, 95, 95, 113, 113, 134, 134, 141, 141, 148, 148, 158, 158, 161, 161, 177, 177, 179, 179, 198, 198, 202, 202, 211, 211], "q = (1/2, 0, 1/2)": [48, 48, 50, 50, 62, 62, 64, 64, 75, 75, 81, 81, 103, 103, 105, 105, 139, 139, 140, 140, 146, 146, 148, 148, 175, 175, 176, 176, 193, 193, 194, 194, 195, 195, 202, 202], "q = (0, 1/2, 1/2)": [55, 55, 57, 57, 69, 69, 70, 70, 82, 82, 91, 91, 101, 101, 108, 108, 131, 131, 134, 134, 147, 147, 156, 156, 164, 164, 180, 180, 184, 184, 195, 195, 195, 195, 224, 224], "q = (0, 1/2, 0)": [55, 55, 58, 58, 72, 72, 73, 73, 78, 78, 91, 91, 98, 98, 110, 110, 126, 126, 138, 138, 149, 149, 155, 155, 165, 165, 175, 175, 184, 184, 196, 196, 201, 201, 224, 224], "q = (1/2, 1/2, 1/2)": [59, 59, 59, 59, 64, 64, 64, 64, 84, 84, 84, 84, 105, 105, 105, 105, 135, 135, 135, 135, 142, 142, 142, 142, 177, 177, 177, 177, 193, 193, 193, 193, 208, 208, 208, 208], "q = (1/2, 1/2, 0)": [61, 61, 61, 61, 72, 72, 72, 72, 82, 82, 82, 82, 103, 103, 103, 103, 136, 136, 136, 136, 152, 152, 152, 152, 168, 168, 168, 168, 195, 195, 195, 195, 210, 210, 210, 210]}, "dispersion_cm-1": {"(ζ, 0, 0)": {"ζ = 0": [0, 0, 0, 59, 63, 64, 65, 67, 74, 77, 83, 94, 97, 98, 106, 129, 132, 136, 136, 141, 145, 149, 156, 158, 160, 160, 174, 183, 184, 185, 193, 194, 198, 208, 210, 214], "ζ = 1/4*": [22, 24, 38, 52, 59, 64, 65, 67, 70, 74, 86, 92, 98, 101, 104, 125, 133, 138, 138, 141, 142, 148, 150, 155, 163, 169, 179, 180, 188, 190, 192, 195, 199, 200, 208, 210], "ζ = 1/2": [39, 39, 44, 44, 60, 60, 66, 66, 70, 70, 89, 89, 101, 101, 113, 113, 136, 136, 143, 143, 145, 145, 145, 145, 172, 172, 184, 184, 186, 186, 198, 198, 199, 199, 200, 200]}, "(0, ζ, 0)": {"ζ = 0": [0, 0, 0, 59, 63, 64, 65, 67, 74, 77, 83, 94, 97, 98, 106, 129, 132, 136, 136, 141, 145, 149, 156, 158, 160, 160, 174, 183, 184, 185, 193, 194, 198, 208, 210, 214], "ζ = 1/4*": [34, 40, 62, 63, 66, 69, 73, 76, 77, 78, 82, 91, 96, 103, 103, 111, 125, 133, 137, 139, 151, 151, 152, 153, 156, 165, 173, 175, 184, 186, 195, 197, 203, 207, 216, 216], "ζ = 1/2": [55, 55, 58, 58, 72, 72, 73, 73, 78, 78, 91, 91, 98, 98, 110, 110, 126, 126, 138, 138, 149, 149, 155, 155, 165, 165, 175, 175, 184, 184, 196, 196, 201, 201, 224, 224]}, "(0, 0, ζ)": {"ζ = 0": [0, 0, 0, 59, 63, 64, 65, 67, 74, 77, 83, 94, 97, 98, 106, 129, 132, 136, 136, 141, 145, 149, 156, 158, 160, 160, 174, 183, 184, 185, 193, 194, 198, 208, 210, 214], "ζ = 1/4*": [22, 24, 43, 55, 57, 64, 67, 70, 76, 78, 83, 91, 95, 98, 107, 123, 135, 135, 135, 141, 148, 154, 156, 157, 159, 159, 175, 180, 180, 182, 195, 197, 199, 207, 209, 213], "ζ = 1/2": [42, 42, 43, 43, 66, 66, 73, 73, 75, 75, 84, 84, 95, 95, 113, 113, 134, 134, 141, 141, 148, 148, 158, 158, 161, 161, 177, 177, 179, 179, 198, 198, 202, 202, 211, 211]}}, "density_of_states": {"bin_width_cm-1": 20, "percent_of_modes": [0, 1, 8, 16, 11, 7, 9, 14, 10, 14, 9, 1]}, "mean_frequency_cm-1": 129, "mean_frequency_by_element_cm-1": {"Ca": 171, "Pt": 83, "Sb": 133}, "debye_temperature_of_the_mean_frequency_K": 247, "widest_gap_cm-1": 0, "zero_point_energy_meV_per_atom": 24.0, "vibrational_free_energy_meV_per_atom": {"50 K": 23, "100 K": 17, "200 K": -7, "298 K": -43, "600 K": -197, "1000 K": -462}, "vibrational_entropy_J_per_K_mol_atoms": {"50 K": 5.6, "100 K": 15.7, "200 K": 30.4, "298 K": 39.8, "600 K": 56.9, "1000 K": 69.6}, "isochoric_heat_capacity_J_per_K_mol_atoms": {"50 K": 10.2, "100 K": 18.6, "200 K": 23.0, "298 K": 24.0, "600 K": 24.7, "1000 K": 24.9}, "isochoric_specific_heat_at_298_K_J_per_g_K": 0.202, "mean_on_site_force_constant_N_per_m": {"Ca": 72, "Pt": 91, "Sb": 142}, "rms_displacement_along_one_axis_at_298_K_Å": {"Ca": 0.094, "Pt": 0.091, "Sb": 0.081}, "rms_displacement_along_one_axis_at_0_K_Å": {"Ca": 0.051, "Pt": 0.035, "Sb": 0.035}, "rms_displacement_by_axis_at_298_K_Å": {"Ca": {"a": 0.092, "b": 0.097, "c": 0.094}, "Pt": {"a": 0.098, "b": 0.088, "c": 0.087}, "Sb": {"a": 0.09, "b": 0.075, "c": 0.077}}}, "structure": {"cell": {"a": 7.367, "b": 4.6, "c": 7.903}, "sites": [["Ca", "4c", 0.0075, 0.25, 0.1982], ["Pt", "4c", 0.3037, 0.25, 0.9153], ["Sb", "4c", 0.1872, 0.25, 0.5908]], "relaxed_in": "r²SCAN", "starting_structure": "a calculated one from the Materials Project"}, "ground_state": {"method": "r²SCAN", "program": "dft", "energy_above_hull_meV_per_atom": 0, "magnetic_order": "none"}, "notes_on_the_results": {"notes": ["The zone's boundary is listed only where a wave doubles the cell. The softest mode there has 64% of its kinetic energy on Pt and 30% on Sb, and moves the atoms mostly along b. Pt moves furthest.", "The spectrum has no gap wider than 6 cm⁻¹.", "The remaining notes are on the crystal's structure and ground state.", "Learned potentials relaxed some other structures of this formula and put them higher, and DFT didn't calculate them, so one may still be lower."]}, "run_times": {"this_property": ["r²SCAN single point, 69 runs: from 12 s (12 atoms, 432 k-points) to 6.4 min (24 atoms, 216 k-points) on 16 vCPUs, summing to 2.6 h.", "phonopy, phonon spectrum and thermal properties from given force constants (12 atoms): 3 s on 4 vCPUs (Intel Xeon).", "phonopy, phonon density of states from given force constants (12 atoms): 2 s on 4 vCPUs (Intel Xeon).", "phonopy, phonon dispersion from given force constants (12 atoms): 1 s on 4 vCPUs (Intel Xeon).", "Together these used 42 vCPU-hours."]}}